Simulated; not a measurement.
{"formula": "Ca5Mg", "space_group": "Cmmm", "property": "orbital make-up of the electronic states", "method": {"name": "r²SCAN, with Löwdin's projections of the states", "program": "our DFT code", "known_error": "In our tests on 61 crystals, our DFT code and VASP agreed within 0.05 eV on a centre and 1 point on a share nine times in ten, but another choice of orbitals often changes a share by 10 to 60% of itself, and typically moves a centre by 0.1 eV, or by 0.3 for an early metal's d and 0.7 for a metal's p."}, "notes": ["Our DFT code projects the states on free atoms' orbitals, made orthogonal by Löwdin's method, and our own script averages over energy, so counts and shares are approximate.", "Densities of states are of both spins, and are converged to about 5%, except beside narrow peaks and in dips. Those at the Fermi level are averaged over about 0.1 eV, so beside a steep edge they take in its tail.", "The rest of the states lies in shells that aren't named, such as most elements' outer s, or in no orbital, as between the atoms. Most metals' empty p shells aren't projected on, so their neighbours' counts and shares take in part of that weight.", "The empty d shell of Ca is projected on for the shares, and not for the counts.", "The d shell of Ca is wide enough to take in part of the neighbours' states, so its weight at the Fermi level can be too high."], "caution": "The crystal's structure or ground state is in some doubt; see the notes after the results.", "values": {"states_at_the_fermi_level_per_eV_per_atom": 1.07, "mean_states_per_eV_per_atom_in_ranges_from_the_fermi_level": {"−1.5 to 0 eV": 0.73, "−0.3 to 0 eV": 1.09, "0 to 0.3 eV": 1.02, "0 to 1.5 eV": 1.35}, "shares_at_the_fermi_level_percent": {"Ca 3d": 68, "the rest": 32}, "states_at_the_fermi_level_per_eV_per_atom_of_its_element": {"Ca 3d": 0.87}}, "structure": {"cell": {"a": 5.343, "b": 15.989, "c": 5.455}, "sites": [["Ca", "2a", 0, 0, 0], ["Ca", "4i", 0, 0.3378, 0], ["Ca", "4j", 0, 0.1581, 0.5], ["Mg", "2c", 0.5, 0, 0.5]], "relaxed_in": "r²SCAN", "starting_structure": "a calculated one from the Alexandria database"}, "ground_state": {"method": "r²SCAN", "program": "our DFT code", "energy_above_hull_meV_per_atom": 35, "magnetic_order": "none"}, "notes_on_the_results": {"notes": ["This analysis names no shell of its elements.", "Within 1.5 eV of the Fermi level the density of states, per eV and atom and averaged over about 0.1 eV, is highest (1.99) at +1.15 eV. Within 1.5 eV of the Fermi level it is lowest (0.52) at −1.40 eV.", "The remaining notes are on the crystal's structure and ground state.", "The crystal's relaxation moved far from the starting structure."]}, "run_times": {"this_property": ["Our DFT code, r²SCAN single point with density of states (6 atoms, 7×7×7 k-mesh, 2,028-point k-mesh for the density of states): 13 s on 16 vCPUs (AMD EPYC)."]}}